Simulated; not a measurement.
{"conductor": "Rh (fcc)", "boundary": "Σ11 (113)[1-10] symmetric tilt boundary", "disorientation_deg": 50.5, "guest": "Al", "series": ["The resistance that guests add to the Σ11 (113)[1-10] symmetric tilt boundary of Rh (fcc)", "The resistance that Al adds to conductors' grain boundaries"], "method": "Landauer transmission at zero bias between two semi-infinite perfect crystals, from plane-wave PAW DFT in our DFT code, in r²SCAN, PBEsol and LAK (the meta-GGA of Lebeda, Aschebrock and Kümmel), all on one structure. The junction's potential comes from a slab of 45 atoms, with about 15 Å or more of each crystal, k-points that span 38 Å or more, a Gaussian smearing of 0.1 eV and no search for lower electronic states. Each crystal's potential comes from a bulk run of its own. The plane waves fade out smoothly around 450 eV in r²SCAN, 360 eV in PBEsol and 570 eV in LAK. The conductance per area, G, is averaged over the electrons' energies at 300 K, with the atoms at rest, and is summed over 1,122 inequivalent k-points in r²SCAN, which the program refined. With G₁ and G₂ the perfect crystals' ballistic conductances, the specific resistance is 1/G − (1/G₁ + 1/G₂)/2, a formula that takes the arriving electrons' directions to be randomised. 1 fΩ m² is 10⁻¹⁵ Ω m². Those sizes and methods are of the cell with 8.35 guests per nm². The clean boundary has the same cutoffs, in its own repeat.", "structure_found_by": "The clean boundary is flat, ordered and at 0 K. 3,020 trials on interatomic potentials, ranked by the learned potential PET-MAD, proposed its forms. r²SCAN relaxed the best in a periodic bicrystal, whose boundaries are about 14 Å apart, and this is the lowest that ended soundly, or the simplest that ties with it. It was then set between two perfect crystals at r²SCAN's lattice, which were held at the offset of that bicrystal's grains, and r²SCAN relaxed the 22 Å between them again, in a slab with about 7 Å or more of each. At 1.19 guests per nm², a learned potential proposed the guest's sites, r²SCAN relaxed 4 of them, and the lowest sound one was taken. Each denser cell starts from that site in a smaller repeat, with no new search, so it needn't be the lowest form at its coverage, and whether it would form wasn't calculated. Every cell was relaxed as a bicrystal with guests at one of its two boundaries, whose grains could part and slide, and then between perfect crystals as the clean one was. The guests are an ordered array, and not a random one. The dilute guest had no moment over 0.1 μB, so no cell has spin.", "tests": "On 15 ordered grain boundaries in 11 conductors, 25 Å of each crystal in the slab changed the resistance by at most 0.5%. Relaxing a region about 10 Å thicker around each of those boundaries changed its resistance by at most 2%. As a second code, SIESTA with TBtrans repeated 200 of our smaller ordered boundaries in PBEsol, on the same structures and by the same formula. Of those, 95 had a guest, and 183 were drawn at random. It gave no result on 2 more. Our DFT code's whole resistance differed from SIESTA's by a median 1.3%, and by at most 20%. In seven null tests, in which the guest was the host's own atom in a shaken supercell, the resistance came within 1.5% of the clean boundary's, and our margin for a real change is twice that. Without the refined run, what the guests add in the main method moved by a median 0.2% of the clean boundary's resistance, and by at most 3%, in 51 cells of 19 cases. A null test at copper's coherent twin was then 3.6% off, so without that run the margin is 7% at a boundary that reflects under a tenth.", "lab_check": "We found no usable measurement of what a known amount of an impurity adds to a boundary's resistance. On elemental metals' clean boundaries this method missed its lab check, as in earlier studies, since real polycrystals resisted up to several times as much.", "the_dilute_site": {"about": "In r²SCAN, PBEsol and RPBE, on r²SCAN's structures, scaled to each method's lattice, at a fixed length and at 0 K. A negative energy favours the boundary over the guest's lowest site in the bulk. In 20 tests, twice the area moved such an energy by about 0.04 eV on average (3 to 6% of the mean size), and by 0.2 eV at most. The lab check above isn't of these energies.", "sort": "in place of Rh", "distance_from_the_boundary's_plane_A": 1.26, "segregation_energy_eV": {"r²SCAN": -0.1, "PBEsol": -0.13, "RPBE": -0.1}}, "by_coverage": [{"guests_per_nm2": 1.19, "guests'_spacing_along_their_rows_and_between_those_A": [8.9, 9.4], "doubts": ["Some of these results are doubtful; see the notes after them."], "results": {"r²SCAN": {"specific_resistance_fOhm_m2": 0.245, "conductance_per_fOhm_m2": 1.496, "perfect_crystal's_ballistic_conductance_per_fOhm_m2": 2.36, "percent_of_channels_reflected": 36.6, "program's_estimate_of_the_k_sum's_error_in_the_conductance_percent": 0.9}, "PBEsol": {"specific_resistance_fOhm_m2": 0.253, "conductance_per_fOhm_m2": 1.473, "perfect_crystal's_ballistic_conductance_per_fOhm_m2": 2.35, "percent_of_channels_reflected": 37.3, "program's_estimate_of_the_k_sum's_error_in_the_conductance_percent": 0.9}, "LAK": {"specific_resistance_fOhm_m2": 0.237, "conductance_per_fOhm_m2": 1.522, "perfect_crystal's_ballistic_conductance_per_fOhm_m2": 2.38, "percent_of_channels_reflected": 36.0, "program's_estimate_of_the_k_sum's_error_in_the_conductance_percent": 0.9}}, "clean_boundary's_specific_resistance_fOhm_m2": {"r²SCAN": 0.194, "PBEsol": 0.201, "LAK": 0.186}, "added_resistance_fOhm_m2": {"r²SCAN": 0.051, "PBEsol": 0.052, "LAK": 0.051}, "added_as_percent_of_the_clean": {"r²SCAN": 26, "PBEsol": 26, "LAK": 27}, "agreement": "All 3 methods with a value have it raise the resistance, by 26% to 27%.", "in_r²SCAN": {"guest's_neighbours_within_1.25_times_its_shortest_bonds_A": {"Rh": [2.49, 2.64, 2.64, 2.64, 2.64, 2.64, 2.69, 2.69, 2.72, 2.72, 2.75]}, "widening_over_the_clean_boundary_A": 0.0, "grains'_slide_from_the_start_A": 0.0, "largest_change_in_a_distance_under_3.5_A_from_the_start_A": 0.01, "guest's_Bader_charge_e": 2.09}, "notes_on_the_results": {"doubts": ["In r²SCAN and PBEsol and LAK this cell or the clean one lacks the second, refined self-consistent run, so their difference is less sure."]}}, {"guests_per_nm2": 2.78, "guests'_spacing_along_their_rows_and_between_those_A": [6.0, 6.0], "doubts": ["Some of these results are doubtful; see the notes after them."], "results": {"r²SCAN": {"specific_resistance_fOhm_m2": 0.327, "conductance_per_fOhm_m2": 1.332, "perfect_crystal's_ballistic_conductance_per_fOhm_m2": 2.36, "percent_of_channels_reflected": 43.6, "program's_estimate_of_the_k_sum's_error_in_the_conductance_percent": 0.9}, "PBEsol": {"specific_resistance_fOhm_m2": 0.338, "conductance_per_fOhm_m2": 1.307, "perfect_crystal's_ballistic_conductance_per_fOhm_m2": 2.34, "percent_of_channels_reflected": 44.2, "program's_estimate_of_the_k_sum's_error_in_the_conductance_percent": 0.9}, "LAK": {"specific_resistance_fOhm_m2": 0.315, "conductance_per_fOhm_m2": 1.363, "perfect_crystal's_ballistic_conductance_per_fOhm_m2": 2.39, "percent_of_channels_reflected": 42.9, "program's_estimate_of_the_k_sum's_error_in_the_conductance_percent": 0.8}}, "clean_boundary's_specific_resistance_fOhm_m2": {"r²SCAN": 0.194, "PBEsol": 0.201, "LAK": 0.186}, "added_resistance_fOhm_m2": {"r²SCAN": 0.133, "PBEsol": 0.137, "LAK": 0.129}, "added_as_percent_of_the_clean": {"r²SCAN": 69, "PBEsol": 68, "LAK": 69}, "agreement": "All 3 methods with a value have it raise the resistance, by 68% to 69%.", "in_r²SCAN": {"guest's_neighbours_within_1.25_times_its_shortest_bonds_A": {"Rh": [2.49, 2.64, 2.64, 2.65, 2.66, 2.66, 2.68, 2.68, 2.73, 2.73, 2.75]}, "widening_over_the_clean_boundary_A": -0.01, "grains'_slide_from_the_start_A": 0.01, "largest_change_in_a_distance_under_3.5_A_from_the_start_A": 0.06, "guest's_Bader_charge_e": 2.09}, "notes_on_the_results": {"doubts": ["In r²SCAN and PBEsol and LAK this cell or the clean one lacks the second, refined self-consistent run, so their difference is less sure."]}}, {"guests_per_nm2": 8.35, "guests'_spacing_along_their_rows_and_between_those_A": [2.7, 4.5], "doubts": ["Some of these results are doubtful; see the notes after them."], "results": {"r²SCAN": {"specific_resistance_fOhm_m2": 0.62, "conductance_per_fOhm_m2": 0.9573, "perfect_crystal's_ballistic_conductance_per_fOhm_m2": 2.35, "percent_of_channels_reflected": 59.3, "program's_estimate_of_the_k_sum's_error_in_the_conductance_percent": 0.8}, "PBEsol": {"specific_resistance_fOhm_m2": 0.622, "conductance_per_fOhm_m2": 0.9535, "perfect_crystal's_ballistic_conductance_per_fOhm_m2": 2.34, "percent_of_channels_reflected": 59.3, "program's_estimate_of_the_k_sum's_error_in_the_conductance_percent": 0.8}, "LAK": {"specific_resistance_fOhm_m2": 0.609, "conductance_per_fOhm_m2": 0.9715, "perfect_crystal's_ballistic_conductance_per_fOhm_m2": 2.38, "percent_of_channels_reflected": 59.2, "program's_estimate_of_the_k_sum's_error_in_the_conductance_percent": 0.8}}, "clean_boundary's_specific_resistance_fOhm_m2": {"r²SCAN": 0.194, "PBEsol": 0.201, "LAK": 0.186}, "added_resistance_fOhm_m2": {"r²SCAN": 0.426, "PBEsol": 0.421, "LAK": 0.423}, "added_as_percent_of_the_clean": {"r²SCAN": 219, "PBEsol": 209, "LAK": 228}, "agreement": "All 3 methods with a value have it raise the resistance, by 209% to 228%.", "in_r²SCAN": {"guest's_neighbours_within_1.25_times_its_shortest_bonds_A": {"Rh": [2.48, 2.58, 2.58, 2.6, 2.6, 2.65, 2.65, 2.7, 2.85], "Al": [2.69, 2.69]}, "widening_over_the_clean_boundary_A": -0.08, "grains'_slide_from_the_start_A": 0.19, "largest_change_in_a_distance_under_3.5_A_from_the_start_A": 0.08, "guest's_Bader_charge_e": 2.04}, "notes_on_the_results": {"doubts": ["In r²SCAN and PBEsol and LAK this cell or the clean one lacks the second, refined self-consistent run, so their difference is less sure."]}}], "the_boundary": {"about": "In r²SCAN, for the clean boundary in the periodic bicrystal. A bond joins atoms within 3.24 Å. An atom is disturbed if its neighbours lie, as a root mean square, over a tenth of the shortest bond from their places in either grain.", "lattice_constants_A": [3.801, 3.801, 3.801], "energy_J_m2": 0.515, "excess_volume_A3_per_A2": 0.12, "repeat's_area_A2": 12.0, "the_boundary's_plane_is": "a mirror", "disturbed_atoms_per_nm2": 25.0, "net_bonds_missing_per_nm2": 8.3, "shortest_distances_A": {"bicrystal": {"Rh–Rh": 2.53}, "bulk": {"Rh–Rh": 2.69}}}, "structure_at_8.35_guests_per_nm2": {"guest's_place_among_the_atoms_between_counted_from_0": 8, "repeat_in_the_plane_A": [[2.6874, 0.0, 0.0], [1.3437, 4.4566, 0.0]], "lower_crystal": {"fills_the_heights_below_A": 2.924, "vectors_A": [[-2.6874, 0.0, 0.0], [1.3437, -4.4566, 0.0], [1.3437, -2.0257, 1.1459]], "atoms_A": [["Rh", 1.341, -0.005, 6.934]]}, "atoms_between_A": [["Rh", 1.341, 1.614, 3.507], ["Rh", 1.341, 4.047, 4.64], ["Rh", 2.685, 2.023, 5.796], ["Rh", 1.341, -0.007, 6.941], ["Rh", 1.341, 2.417, 8.058], ["Rh", 2.685, 0.414, 9.255], ["Rh", 2.685, 2.855, 10.374], ["Rh", 1.341, 0.804, 11.537], ["Al", 1.341, 3.306, 12.556], ["Rh", 2.685, 1.401, 13.821], ["Rh", 1.341, 3.457, 15.033], ["Rh", 1.341, 1.004, 16.115], ["Rh", 2.685, 3.016, 17.315], ["Rh", 2.685, 0.596, 18.437], ["Rh", 1.341, 2.624, 19.583], ["Rh", 1.341, 0.194, 20.731], ["Rh", 2.685, 2.22, 21.878], ["Rh", 1.341, 4.244, 23.022], ["Rh", 1.341, 1.812, 24.167]], "upper_crystal": {"fills_the_heights_above_A": 24.746, "vectors_A": [[2.6874, 0.0, 0.0], [-1.3437, 4.4566, 0.0], [-1.3437, 2.0257, 1.1459]], "atoms_A": [["Rh", 1.341, 0.193, 20.735]]}}, "run_times": ["r²SCAN relaxation between two leads, in our DFT code, 2 runs (31 atoms): 23 to 51 s each on 16 vCPUs (AMD EPYC).", "r²SCAN relaxation of a bicrystal and its third vector, in our DFT code (168 atoms): 119 s on 32 vCPUs (AMD EPYC).", "r²SCAN relaxation of a bicrystal and its third vector, in our DFT code (168 atoms): 12 s on one H200.", "r²SCAN relaxation between two leads, in our DFT code, 2 runs (93 to 217 atoms): 230 to 410 s each on 32 vCPUs (AMD EPYC).", "r²SCAN transmission in our DFT code, 2 runs (135 to 315 atoms): 105 to 483 s each on one H100.", "PBEsol transmission in our DFT code, 2 runs (135 to 315 atoms): 101 to 415 s each on one H100.", "LAK transmission in our DFT code, 2 runs (135 to 315 atoms): 108 to 607 s each on one H100.", "r²SCAN transmission in our DFT code, 2 runs (45 atoms): 220 to 397 s each on 16 vCPUs (AMD EPYC).", "PBEsol transmission in our DFT code, 2 runs (45 atoms): 191 to 423 s each on 16 vCPUs (AMD EPYC).", "LAK transmission in our DFT code, 2 runs (45 atoms): 448 to 866 s each on 16 vCPUs (AMD EPYC, Intel Xeon).", "r²SCAN relaxation of a bicrystal and its third vector, in our DFT code, 4 runs (24 to 72 atoms): 20 to 252 s each on 16 vCPUs (AMD EPYC, Intel Xeon)."]}